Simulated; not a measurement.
{"formula": "Nb4InB2As", "space_group": "P-6m2", "property": "orbital make-up of the electronic states", "method": {"name": "r²SCAN, with Löwdin's projections of the states", "program": "our DFT code", "known_error": "In our tests on 61 crystals, our DFT code and VASP agreed within 0.05 eV on a centre and 1 point on a share nine times in ten, but another choice of orbitals often changes a share by 10 to 60% of itself, and typically moves a centre by 0.1 eV, or by 0.3 for an early metal's d and 0.7 for a metal's p."}, "notes": ["Our DFT code projects the states on free atoms' orbitals, made orthogonal by Löwdin's method, and our own script averages over energy, so counts and shares are approximate.", "A shell's centre is the mean energy of the middle 80% of its filled states, over all its element's atoms, and its marks are the means around their 10% and 90% points. Its count includes its share of the bonds, so a formally empty shell has one too.", "Energies are from the Fermi level, and states are counted down to −17 eV. A shell may have gaps between its marks, so its centre is a mean and needn't be a level. Weight in a distant band can pull a mark far out, and the centre too.", "Densities of states are of both spins, and are converged to about 5%, except beside narrow peaks and in dips. Those at the Fermi level are averaged over about 0.1 eV, so beside a steep edge they take in its tail.", "The rest of the states lies in shells that aren't named, such as most elements' outer s, or in no orbital, as between the atoms. Most metals' empty p shells aren't projected on, so their neighbours' counts and shares take in part of that weight.", "These states are calculated without spin–orbit coupling, which would split In 5p."], "structure": {"cell": {"a": 3.322, "c": 13.194}, "sites": [["Nb", "2g", 0, 0, 0.3632], ["Nb", "2h", "1/3", "2/3", 0.1786], ["In", "1a", 0, 0, 0], ["B", "2i", "2/3", "1/3", 0.2679], ["As", "1d", "1/3", "2/3", 0.5]], "relaxed_in": "r²SCAN", "starting_structure": "a calculated one from the Open Quantum Materials Database"}, "values": {"filled_shells": {"Nb 4d": {"electrons_per_atom": 4.1, "centre_eV": -2.69, "lower_mark_eV": -6.3, "upper_mark_eV": -0.7}, "In 5s": {"electrons_per_atom": 1.1, "centre_eV": -5.41, "lower_mark_eV": -7.9, "upper_mark_eV": -2.5}, "In 5p": {"electrons_per_atom": 2.1, "centre_eV": -2.59, "lower_mark_eV": -6.7, "upper_mark_eV": -1.0}, "B 2p": {"electrons_per_atom": 2.4, "centre_eV": -2.92, "lower_mark_eV": -4.7, "upper_mark_eV": -1.7}, "As 4s": {"electrons_per_atom": 1.5, "centre_eV": -11.7, "lower_mark_eV": -12.8, "upper_mark_eV": -8.3}, "As 4p": {"electrons_per_atom": 3.5, "centre_eV": -3.73, "lower_mark_eV": -5.9, "upper_mark_eV": -1.3}}, "states_at_the_fermi_level_per_eV_per_atom": 0.28, "mean_states_per_eV_per_atom_in_ranges_from_the_fermi_level": {"−1.5 to 0 eV": 0.5, "−0.3 to 0 eV": 0.18, "0 to 0.3 eV": 0.29, "0 to 1.5 eV": 0.4}, "shares_at_the_fermi_level_percent": {"Nb 4d": 91, "As 4p": 3, "In 5p": 2, "B 2p": 2, "the rest": 2}, "states_at_the_fermi_level_per_eV_per_atom_of_its_element": {"Nb 4d": 0.51, "In 5s": 0.002, "In 5p": 0.04, "B 2p": 0.018, "As 4s": 0.001, "As 4p": 0.075}}, "ground_state": {"method": "r²SCAN", "program": "our DFT code", "energy_above_hull_meV_per_atom": 54, "magnetic_order": "none"}, "notes_on_the_results": {"notes": ["Within 1.5 eV of the Fermi level the density of states, per eV and atom and averaged over about 0.1 eV, is highest (0.81) at the lower end of that range. Within 1.5 eV of the Fermi level it is lowest (0.17) at −0.15 eV."]}, "run_times": {"this_property": ["Our DFT code, r²SCAN single point with density of states (8 atoms, 432 k-points, 2,645-point k-mesh for the density of states): 33 s on 4 vCPUs (AMD EPYC)."]}}